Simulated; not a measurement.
{"formula": "WMo2Mn5B2", "space_group": "P4/mbm", "property": "magnetic ground state among collinear orders", "method": {"name": "r²SCAN", "program": "dft", "known_error": "On metals of V to Ni other than oxides and halides in our tests, it told rightly whether a magnet has a net moment or is an antiferromagnet in 82 of 96, made strong magnets' net moments 14% too large on average, and gave moments to 13 of 22 that have no magnetic order. Its competing phases and elements may have used any of our builds. Put on one zero, their energies agreed within 0.13 meV per atom in nine of ten, but about one magnetic run in fifty ended in another state."}, "notes": ["The moments are spins alone, and a site's is that within a sphere whose radius is about 0.4 of its atom's shortest bond.", "A label such as Mn1 counts that element's sites, in the structure's order.", "The values with spin–orbit coupling rest on a further run, with no atom moved and the spins started along c. All the others leave it out.", "The polarisation is averaged over about 0.1 eV.", "Moments that are too large can reverse the polarisation's sign, as they do in iron.", "In our tests r²SCAN made most magnetic metals' net moments too large, a few by over half. A weak moment can be several times too large, and even a large one may not be real."], "caution": "Some of these results are doubtful; see the notes after them.", "structure": {"cell": {"a": 8.586, "c": 3.16}, "sites": [["W", "2a", 0, 0, 0], ["Mo", "4g", 0.1722, 0.6722, 0], ["Mn", "2c", 0, 0.5, 0.5], ["Mn", "8j", 0.0695, 0.2166, 0.5], ["B", "4g", 0.3833, 0.8833, 0]], "relaxed_in": "r²SCAN", "starting_structure": "a calculated one from the Alexandria database"}, "values": {"magnetic_order": "ferrimagnetic", "kind_of_order_is_decided_in_this_method": true, "net_moment_μB_per_formula_unit": 0.75, "magnetisation_T": 0.075, "site_moments_μB": {"W": [0.64, -0.55], "Mo": -0.06, "Mn1": 1.37, "Mn2": [2.19, -2.46], "B": -0.03}, "spin_polarisation_at_fermi_level_percent": 5, "with_spin_orbit": {"sizes_of_spin_moments_μB": {"W": 0.59, "Mn": {"from": 1.35, "to": 2.46}}, "net_spin_moment_μB_per_formula_unit": 0.7}, "without_it_on_the_same_k_points": {"sizes_of_spin_moments_μB": {"W": 0.6, "Mn": {"from": 1.36, "to": 2.47}}, "net_spin_moment_μB_per_formula_unit": 0.71}, "list_of_orders": [{"order": "the ground state's order (spins opposed in half of the Mn1–Mn2 pairs at 2.48 Å, none of the Mn2–Mn2 pairs at 2.73 Å and none of the Mn1–Mn1 pairs at 6.01 Å)", "energy_meV_per_magnetic_atom": -30}, {"order": "parallel spins on Mn2 with W and Mn1 opposed", "energy_meV_per_magnetic_atom": -24}, {"order": "parallel spins on Mn1 and Mn2 with W opposed", "energy_meV_per_magnetic_atom": 0}]}, "ground_state": {"method": "r²SCAN", "program": "dft", "energy_above_hull_meV_per_atom": 197}, "notes_on_the_results": {"notes": ["By their coarse meshes of k-points, the list's energies can be several meV off.", "Spins are opposed in half of the Mn1–Mn2 pairs at 2.51 Å and in all of the Mn2–Mn2 pairs at 2.60 Å.", "This is the lowest state found from 52 collinear starts. The list's distances and energies, per Mn, are from rougher runs with fewer k-points, on one structure close to the final one. With the two compared states relaxed and with the full k-points, this state lies 11.9 meV per Mn below the state whose large Mn spins are parallel. The list leaves out further states, from +20 up.", "In its magnetic order, a distortion shifts atoms by up to 0.03 Å, which is averaged out in the structure that is given."]}}